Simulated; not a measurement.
{"formula": "Bi12SiO20", "space_group": "I23", "property": "spin–orbit splittings at the band edges", "method": {"name": "r²SCAN with spin–orbit coupling", "program": "dft", "known_error": "In our tests on 11 semiconductors with no atom heavier than tellurium, r²SCAN's split-off energies were typically 5% under the measured ones (in Carrier and Wei, arXiv:cond-mat/0403409), while its gaps are usually too narrow, and its spin splittings have had only one test against measurement (Sakano et al., arXiv:1205.3005)."}, "notes": ["The bands, and so the gap, were made self-consistent with spin–orbit coupling, with no atom moved.", "Coordinates of k are in the reciprocal axes of the conventional cell.", "The remaining notes are on the crystal's structure and ground state.", "A crystal with this formula and space group has been made, but this one began from another, predicted structure, and needn't have the same arrangement of atoms.", "With spin–orbit coupling a gap in r²SCAN is usually too narrow, so it needn't be nearer the real one than the gap without."], "caution": "The crystal's structure or ground state is in some doubt; see the notes after the results.", "values": {"r²SCAN_gap_without_the_coupling_eV": 3.19, "r²SCAN_gap_with_the_coupling_eV": 2.68, "valence_top_at": "near k = (0.12, 0, 0)", "conduction_bottom_at": "near k = (0.5, 0, 0)", "valence_spin_splitting_meV": 6, "conduction_spin_splitting_meV": 400}, "measured": ["Measured: band gap 3.25 eV (300 K, photocurrent excitation).", "Measured: band gap 3.25 eV (single crystal, spectroscopic ellipsometry).", "Measured: band gap 3.25 eV (sillenite, single crystal)."], "structure": {"cell": {"a": 10.3}, "sites": [["Bi", "24f", 0.05, 0.1791, 0.3258], ["Si", "2a", 0, 0, 0], ["O", "8c", 0.092, 0.092, 0.092], ["O", "8c", 0.2388, 0.2388, 0.2388], ["O", "24f", 0.0081, 0.3665, 0.2525]], "relaxed_in": "r²SCAN", "starting_structure": "a calculated one from the Open Quantum Materials Database"}, "ground_state": {"method": "r²SCAN", "program": "dft", "energy_above_hull_meV_per_atom": 16, "magnetic_order": "none"}, "notes_on_the_results": {"notes": ["Without the coupling, neither edge is a threefold level that lies clear of the other bands, so no split-off energy is given.", "Spins at the valence edge: the band's two branches lie 6.0 meV apart. The edge lies 0.076 Å⁻¹ from Γ, where time reversal makes them meet, and 14 meV higher than the band there. That is more than the splitting, so the edge has been moved by something else, and no linear coefficient describes it.", "Spins at the conduction edge: the band's two branches lie 399 meV apart. The edge is a valley away from the k-points at which time reversal makes them meet, so it has no linear coefficient. Of such points the band comes nearest to the edge at Γ, 198 meV higher, near which its branches part by 2αk, with α of 1.29 eV Å in every direction.", "The remaining notes are on the crystal's structure and ground state.", "The crystal lies 16 meV per atom above another structure of this formula, a measured one (COD 1533225) in space group I23 too but with its atoms arranged differently.", "The ground state's band edges weren't searched for again with spin–orbit coupling, so its gap with that may be too wide.", "Without spin–orbit coupling, a wide gap in r²SCAN of an oxide of Bi is typically within about 10% of the measured edge of absorption."]}, "run_times": {"this_property": ["r²SCAN+SOC single point with band energies (33 atoms, 3×3×3 k-mesh, with a search for the band edges over many further k-points): 2.1 min on 16 vCPUs (AMD EPYC)."]}}